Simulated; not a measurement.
{"formula": "Cs2W3O9(TeO3)", "space_group": "P6_3", "property": "relaxed structure and ground state", "method": {"name": "B3LYP", "program": "dft", "in_general": "The crystal is relaxed with density functional theory in a plane-wave PAW code, using B3LYP, a hybrid functional that was fitted to molecules, with a fifth of exact exchange, with spin. DFT starts from a learned potential's guess (PET-MAD or PET-OMat) where that lies near the starting structure, and from the starting structure too where the guess goes far. A few collinear magnetic orders are tried wherever a moment survives, and the relaxation keeps the starting symmetry unless such an order lowers it. All this is at 0 K, for perfectly ordered crystals, without zero-point energy, spin–orbit coupling, a Hubbard U or long-range dispersion forces. Here r²SCAN relaxes each crystal first and searches its magnetic orders. B3LYP then relaxes it again on a coarser k-mesh, and its energy is corrected to the usual mesh by the change that r²SCAN shows between the two. In HSE06, where we tested it, that leaves an error of about 2 meV per atom in an insulator, and up to 20 in a metal. Where both functionals give a crystal no moments and a gap of over 0.15 eV, and r²SCAN shows that the coarser mesh displaces its structure, that is corrected in the same way."}, "values": {"volume_Å3_per_atom": 17.17, "density_g_per_cm3": 6.11, "formation_energy_eV_per_atom": -2.164, "band_gap_eV": 4.52, "least_direct_gap_eV": 4.52, "magnetic_order": "none"}, "structure": {"cell": {"a": 7.392, "c": 13.063}, "sites": [["Cs", "2b", "1/3", "2/3", 0], ["Cs", "2b", "1/3", "2/3", 0.3716], ["W", "6c", 0.1453, 0.3377, 0.6731], ["Te", "2a", 0, 0, 0.4455], ["O", "6c", 0.0905, 0.548, 0.6387], ["O", "6c", 0.1214, 0.2467, 0.179], ["O", "6c", 0.129, 0.8676, 0.5126], ["O", "6c", 0.1889, 0.3824, 0.8039]], "relaxed_in": "B3LYP", "starting_structure": "a measured one from the Crystallography Open Database", "before_relaxation": {"space_group": "P6_3", "cell": {"a": 7.328, "c": 12.408}, "sites": [["Cs", "2b", "1/3", "2/3", 0], ["Cs", "2b", "1/3", "2/3", 0.3569], ["W", "6c", 0.1459, 0.3387, 0.6635], ["Te", "2a", 0, 0, 0.4269], ["O", "6c", 0.0883, 0.5483, 0.6253], ["O", "6c", 0.1226, 0.2493, 0.1731], ["O", "6c", 0.1284, 0.8664, 0.4988], ["O", "6c", 0.1942, 0.39, 0.8012]]}}, "measured": ["Measured at an unlisted temperature: a = 7.328 Å and c = 12.408 Å (Zhao et al., Crystal Growth & Design, 2015; COD 4513481). The relaxed volume is 7.1% larger. In the measured cell, the relaxed fractional coordinates put every atom within 0.12 Å of its measured place."], "notes_on_the_results": {"notes": ["Relaxed Cs₂W₃O₉(TeO₃): space group P6_3, 36 atoms in the primitive cell, 17.17 Å³ per atom, 6.11 g/cm³", "Neighbours: Cs1 has 15 O at 3.14 to 3.74 Å. Cs2 has 15 O (3 at 3.18 and 12 at 3.68 to 3.83 Å) [3 more O at 4.08 Å]. W has 6 O at 1.74 to 2.16 Å [WO₆ octahedron, uneven bonds, angles 80 to 100°]. Te has 3 O at 1.89 Å [TeO₃ trigonal pyramid]. O1 has 2 W at 1.85 and 2.05 Å (140° apart) and 1 Cs at 3.26 Å. O2 has 2 W at 1.83 and 2.05 Å (150° apart) and 2 Cs at 3.56 and 3.68 Å. O3 has 1 Te at 1.89 Å, 1 W at 2.16 Å (Te–O–W 131°) and 3 Cs (1 at 3.18, 1 at 3.72 and 1 at 3.74 Å). O4 has 1 W at 1.74 Å and 3 Cs (1 at 3.14, 1 at 3.80 and 1 at 3.83 Å). The shortest W–W distance is 3.66 Å.", "Formation energy: −2.164 eV per atom, from bcc Cs (space group Im-3m), bcc W (space group Im-3m), trigonal Te (space group P3_121) and O₂ molecules.", "Magnetism: no moments.", "r²SCAN had relaxed the crystal to 16.26 Å³ per atom.", "Band gap (B3LYP): 4.52 eV, direct, at Γ. On this structure r²SCAN's gap is 3.26 eV, and direct."]}, "run_times": {"this_calculation": ["The learned potential PET-MAD, first guess at the structure, which DFT may not use (36 atoms): 14 s on 4 vCPUs (Intel Xeon).", "r²SCAN single point, 2 runs (36 atoms, 18 k-points): 33 s and 1.8 min (spin-polarised) on 4 vCPUs (Intel Xeon).", "r²SCAN single point, 2 runs (36 atoms, 75 k-points): 14 to 17 s each on 16 vCPUs (AMD EPYC).", "r²SCAN relaxation (36 atoms, 18 k-points, 7 steps): 29 s on 16 vCPUs (Intel Xeon).", "B3LYP relaxation (36 atoms, 18 k-points, 7 steps): 2.5 min on 16 vCPUs (AMD EPYC).", "r²SCAN single point with band energies (36 atoms, 18 k-points, bands at 24 k-points): 38 s on 16 vCPUs (Intel Xeon).", "r²SCAN single point with band energies (36 atoms, 18 k-points, bands at 3 k-points): 48 s on 4 vCPUs (Intel Xeon).", "B3LYP single point with band energies (36 atoms, 18 k-points, bands at 1 k-point): 78 s on 16 vCPUs (AMD EPYC).", "Together these used 1.7 vCPU-hours."]}}